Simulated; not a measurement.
{"formula": "Ni5Ge3", "space_group": "C2/c", "property": "surface energy and work function", "of": {"face": "(1 3 1)", "termination": "Ni10Ge6, with Ge at 1.73 Å beneath it as cut"}, "method": {"name": "r²SCAN on a slab", "program": "dft", "known_error": "In our r²SCAN tests, work functions were 0.2 eV too low on average and up to 0.7 (37 faces of 16 crystals), and five elements' mean surface energies within 21% of measurement; compounds' are untested."}, "notes": ["The slab has no spin, so any moment that Ni would take up at the face is left out.", "The surface stress is rough: in our test on one face of a metal, it went from 0.8 to 1.9 N/m with the mesh and the thickness.", "The cut breaks 31.9 Ni–Ge (2.33 to 2.87 Å) and 15.9 Ni–Ni (2.54 to 2.66 Å) bonds per nm², for the two new faces together.", "The slab is bare and stoichiometric. A learned potential (PET-OMat) chose its cut and starting positions, from which r²SCAN relaxed it. A reconstruction may have been missed, and no other thickness was tried."], "structure": {"cell": {"a": 10.726, "b": 6.675, "c": 6.307, "beta": 120.93}, "sites": [["Ni", "4c", 0.25, 0.25, 0], ["Ni", "8f", 0.0729, 0.2437, 0.1455], ["Ni", "8f", 0.174, 0.4136, 0.5859], ["Ge", "4e", 0, 0.6033, 0.25], ["Ge", "8f", 0.1509, 0.0663, 0.5488]], "relaxed_in": "r²SCAN", "starting_structure": "a calculated one from the Materials Project", "slab": {"atoms": 96, "thickness_A": 11.6, "surface_cell": {"a": 6.7, "b": 14.98, "gamma": 90.2}}}, "values": {"surface_energy_J_per_m2": 1.47, "work_function_eV": 4.89, "tensile_surface_stress_averaged_over_directions_N_per_m": 2.8, "outer_atoms_move_out_from_slab_middle_A": {"Ge": {"least": -0.1, "greatest": 0.22}, "Ni": {"least": -0.28, "greatest": 0.04}}}, "ground_state": {"method": "r²SCAN", "program": "dft", "energy_above_hull_meV_per_atom": 0, "magnetic_order": "none"}, "notes_on_the_results": {"notes": ["The remaining notes are on the crystal's structure and ground state.", "The crystal's relaxation began in space group C2 with 16 atoms in the primitive cell, and ended within 0.03 Å of the higher symmetry of space group C2/c."]}, "run_times": {"this_property": ["The learned potential PET-OMat, first guess at the structure, which DFT may not use (16 atoms): 9 s on 4 vCPUs (AMD EPYC).", "The learned potential PET-OMat, screening and relaxations of candidate slabs, 3 runs (at most 112 atoms): from 56 s (1 face) to 4.2 min (17 faces) on 16 vCPUs, summing to 6.8 min.", "r²SCAN relaxation in a fixed cell, 4 runs (cell with vacuum): from 76 s (32 atoms, 36 k-points, 5 steps) to 7.5 min (96 atoms, 18 k-points, 7 steps) on 16 vCPUs, summing to 16 min.", "r²SCAN single point, 6 runs: from 65 s (16 atoms, 972 k-points) to 7.0 min (96 atoms, 36 k-points, cell with vacuum) on 16 vCPUs, summing to 23 min.", "r²SCAN single point (16 atoms, 1,224 k-points): 5.0 min on 4 vCPUs (AMD EPYC 9R45).", "r²SCAN single point (64 atoms, 54 k-points, cell with vacuum): 9 s on one H100 GPU.", "Together these used 12 vCPU-hours and 9 s of an H100.", "These runs were for 4 cuts of its faces together."]}}